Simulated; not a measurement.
{"material": "amorphous B₀.₈Ti₀.₂O₁.₆ on 4H-SiC", "family": "amorphous insulators on GaN and silicon carbide", "design": {"channel": "4H-SiC", "host": "B", "guest": "Ti", "share": 0.2, "nitrogen": 0}, "what": "one cell of amorphous B₀.₈Ti₀.₂O₁.₆", "formula": "Ti10B40O80", "method": "Quenched from the melt with the learned potential PET-MAD, which also gave the vibrations, and relaxed with its cell in r²SCAN (our DFT code). The gap with vibrations is from one snapshot, so its difference from the gap at rest is noisy. A gap is at Γ. It passes over one filled level for every 20 anions, and up to as many empty ones that are spread over fewer than ten atoms. The optical permittivity is from r²SCAN in VASP.", "check_against_measurements": {"summary": "Barriers for holes were compared with 18 photoemission values from three groups, mostly of simple oxides on GaN. A change of insulator within one group's values was 0.63 eV off, against 1.03 eV for predicting no change, but among the metal oxides alone it was hardly better than predicting no change. Barriers for electrons failed the same check (1.6 eV off, no better than no change), and oxynitrides, the interface's own dipole and the other properties are unchecked.", "properties": {"barrier for holes": {"bar": "missed, with an error in a change of 0.63 eV, where 0.5 was allowed and predicting no change gives 1.03", "least_change_taken_as_resolved": "0.65 eV"}}, "failed": {"barrier for electrons": "an error in a change of 1.63 eV, against a bar of 0.50 and 1.60 for predicting no change"}}, "known_limit": "Against 12 measured cases on GaN and SiC, ten of this method's conduction edges were within about 0.8 eV, as often high as low. MgO's was about 3 eV too low, and that of an oxide of Al and Ti 1.5 eV too high. So a change in the barrier for electrons between insulators was no better than predicting none.", "caveats": ["By our own rule, a cell is partly crystallised if its cations' strongest Bragg peak is over half a perfect crystal's. Glassy ones have 0.15 to 0.4 of it, and some lie between.", "The hybrid's gaps of these glasses can miss those of real films by about 2 eV either way. Silica's is 9.9 eV against a measured 8.9 (Afanas'ev and Stesmans, 2000), and MgO's barriers on GaN are 2.3 eV for holes and 0.1 for electrons, against a measured 1.2 and 2.8 (Supardan and colleagues, 2019)."], "quench_ps": 13.8, "partly_crystallised": false, "density_g_cm3": 1.799, "optical_permittivity_zz": 2.293, "gap_ev": {"r2scan": 4.106, "hse06": 5.429, "dielectric_dependent_pbe0": 8.196, "dielectric_dependent_pbe0_with_vibrations": 7.986}, "cations": {"B": {"anions_around": 2.975, "median_bond_angstrom": 1.367}, "Ti": {"anions_around": 4.6, "median_bond_angstrom": 1.822}}, "largest_force_left_ev_angstrom": 0.022, "structure_from_learned_potential": {"lattice_angstrom": [[12.483, 0.0, 0.0], [0.0, 12.483, 0.0], [0.0, 0.0, 12.483]], "sites_fractional": [["O", 0.0609, 0.7981, 0.2733], ["B", 0.8831, 0.1343, 0.5721], ["B", 0.5066, 0.5492, 0.7487], ["O", 0.105, 0.5221, 0.9491], ["O", 0.4983, 0.2546, 0.6728], ["O", 0.1324, 0.6412, 0.8052], ["O", 0.3582, 0.3184, 0.3265], ["O", 0.5403, 0.0977, 0.3029], ["B", 0.3904, 0.8535, 0.424], ["O", 0.5293, 0.9526, 0.1813], ["B", 0.7422, 0.6824, 0.5042], ["O", 0.4272, 0.9163, 0.34], ["O", 0.3211, 0.7431, 0.7562], ["Ti", 0.7578, 0.6843, 0.2565], ["O", 0.3741, 0.7466, 0.4273], ["O", 0.5759, 0.1468, 0.8137], ["O", 0.5635, 0.3299, 0.8326], ["O", 0.8382, 0.6719, 0.5564], ["B", 0.8476, 0.734, 0.9914], ["O", 0.9152, 0.28, 0.3901], ["O", 0.9772, 0.9251, 0.3893], ["O", 0.31, 0.68, 0.9299], ["Ti", 0.193, 0.7688, 0.8444], ["O", 0.3759, 0.4794, 0.2281], ["O", 0.9058, 0.0671, 0.4893], ["B", 0.7071, 0.5618, 0.7183], ["O", 0.2544, 0.4443, 0.4295], ["O", 0.0411, 0.1778, 0.0172], ["B", 0.955, 0.9691, 0.4876], ["B", 0.0065, 0.7147, 0.2299], ["B", 0.0533, 0.8488, 0.3702], ["Ti", 0.4914, 0.0685, 0.436], ["O", 0.2889, 0.8762, 0.9437], ["O", 0.6868, 0.9953, 0.8052], ["B", 0.545, 0.3515, 0.1046], ["O", 0.6792, 0.7909, 0.1985], ["B", 0.4253, 0.5691, 0.191], ["B", 0.2849, 0.3422, 0.4044], ["O", 0.7212, 0.3176, 0.9394], ["B", 0.6232, 0.9719, 0.5938], ["O", 0.2148, 0.7088, 0.5684], ["O", 0.9022, 0.6377, 0.9883], ["B", 0.4073, 0.3764, 0.2486], ["B", 0.8559, 0.6758, 0.6655], ["B", 0.5556, 0.6524, 0.5579], ["O", 0.0884, 0.7636, 0.9794], ["O", 0.4334, 0.5916, 0.8185], ["Ti", 0.3499, 0.7652, 0.5793], ["O", 0.1072, 0.6352, 0.4298], ["B", 0.0999, 0.1443, 0.2955], ["O", 0.8359, 0.2315, 0.5545], ["O", 0.6813, 0.0739, 0.183], ["O", 0.0714, 0.4587, 0.5834], ["B", 0.5842, 0.0417, 0.2222], ["O", 0.0703, 0.4621, 0.7734], ["B", 0.2562, 0.1536, 0.4197], ["Ti", 0.3728, 0.7613, 0.0536], ["B", 0.8243, 0.4451, 0.6118], ["B", 0.1504, 0.7218, 0.4814], ["B", 0.6126, 0.3103, 0.9288], ["O", 0.4741, 0.4796, 0.6715], ["B", 0.7447, 0.03, 0.105], ["O", 0.7859, 0.6357, 0.739], ["O", 0.5601, 0.0258, 0.6667], ["O", 0.4794, 0.3229, 0.1869], ["O", 0.3474, 0.1023, 0.4404], ["O", 0.8364, 0.4112, 0.508], ["O", 0.9888, 0.1641, 0.8358], ["O", 0.1252, 0.8234, 0.4488], ["B", 0.6192, 0.5271, 0.1709], ["B", 0.9814, 0.2141, 0.9342], ["O", 0.6514, 0.7044, 0.5612], ["O", 0.5509, 0.288, 0.0166], ["O", 0.1762, 0.103, 0.3618], ["O", 0.7037, 0.9543, 0.0381], ["B", 0.5442, 0.2421, 0.7696], ["O", 0.8125, 0.226, 0.7962], ["O", 0.7259, 0.4786, 0.6478], ["O", 0.8497, 0.0612, 0.0969], ["O", 0.7205, 0.9288, 0.6289], ["O", 0.5079, 0.7787, 0.0192], ["O", 0.6115, 0.5753, 0.7676], ["O", 0.0509, 0.9447, 0.0291], ["O", 0.9812, 0.9171, 0.5794], ["O", 0.5921, 0.9692, 0.4908], ["B", 0.0078, 0.3187, 0.3454], ["O", 0.3651, 0.8596, 0.1662], ["Ti", 0.975, 0.8624, 0.7106], ["O", 0.5338, 0.5859, 0.2067], ["B", 0.5109, 0.4669, 0.5688], ["B", 0.3655, 0.9311, 0.8983], ["O", 0.9081, 0.4488, 0.6829], ["O", 0.8499, 0.9073, 0.7684], ["B", 0.8622, 0.3084, 0.4809], ["O", 0.547, 0.5532, 0.5111], ["O", 0.1066, 0.865, 0.7814], ["O", 0.0603, 0.6407, 0.1672], ["O", 0.4422, 0.9757, 0.8564], ["O", 0.9105, 0.1106, 0.6755], ["Ti", 0.0405, 0.6255, 0.0259], ["B", 0.0153, 0.8475, 0.0022], ["B", 0.7513, 0.9423, 0.7347], ["O", 0.5115, 0.3697, 0.5202], ["B", 0.0179, 0.458, 0.6768], ["O", 0.4735, 0.6965, 0.6137], ["B", 0.1042, 0.541, 0.8395], ["B", 0.5999, 0.0519, 0.7655], ["B", 0.9027, 0.1695, 0.7679], ["O", 0.2377, 0.2577, 0.4553], ["O", 0.7201, 0.5594, 0.1949], ["O", 0.8985, 0.7076, 0.2371], ["Ti", 0.1194, 0.4924, 0.4503], ["B", 0.3613, 0.6696, 0.8316], ["O", 0.5406, 0.187, 0.5015], ["O", 0.949, 0.7209, 0.6989], ["B", 0.5165, 0.2699, 0.5666], ["O", 0.7379, 0.6751, 0.3972], ["Ti", 0.9944, 0.0639, 0.0943], ["O", 0.9044, 0.2902, 0.9511], ["O", 0.0751, 0.2516, 0.2927], ["O", 0.9073, 0.8274, 0.0], ["B", 0.4378, 0.9078, 0.2288], ["Ti", 0.6441, 0.8263, 0.0633], ["O", 0.054, 0.0763, 0.2238], ["O", 0.6069, 0.4414, 0.1049], ["O", 0.3672, 0.6443, 0.1392], ["B", 0.811, 0.2802, 0.8936], ["O", 0.035, 0.4242, 0.3556], ["O", 0.3757, 0.9014, 0.5244], ["O", 0.7398, 0.738, 0.9935]]}, "structure_after_r2scan": {"lattice_angstrom": [[11.963, 0.226, -0.068], [0.226, 13.455, -0.016], [-0.068, -0.016, 12.571]], "sites_fractional": [["O", 0.0421, 0.8017, 0.275], ["B", 0.877, 0.1294, 0.5727], ["B", 0.4974, 0.5448, 0.7362], ["O", 0.1292, 0.5257, 0.9544], ["O", 0.5066, 0.2505, 0.6444], ["O", 0.121, 0.6586, 0.8391], ["O", 0.3532, 0.3353, 0.3073], ["O", 0.5112, 0.0836, 0.2955], ["B", 0.3722, 0.8443, 0.4225], ["O", 0.5245, 0.9342, 0.1954], ["B", 0.7479, 0.6618, 0.4973], ["O", 0.4034, 0.9038, 0.3406], ["O", 0.3125, 0.738, 0.7508], ["Ti", 0.7671, 0.6597, 0.2546], ["O", 0.3627, 0.743, 0.4185], ["O", 0.5543, 0.1606, 0.804], ["O", 0.562, 0.3327, 0.8007], ["O", 0.8441, 0.6583, 0.5571], ["B", 0.8761, 0.7429, 0.0081], ["O", 0.9362, 0.2792, 0.4096], ["O", 0.9703, 0.9277, 0.3923], ["O", 0.3202, 0.6872, 0.9263], ["Ti", 0.1944, 0.7808, 0.8481], ["O", 0.3625, 0.4934, 0.2203], ["O", 0.9022, 0.0673, 0.4895], ["B", 0.7083, 0.5595, 0.7183], ["O", 0.2609, 0.4488, 0.4275], ["O", 0.0331, 0.1466, 0.019], ["B", 0.9455, 0.9709, 0.4891], ["B", 0.0179, 0.7127, 0.2281], ["B", 0.0335, 0.842, 0.3747], ["Ti", 0.5002, 0.0919, 0.438], ["O", 0.3048, 0.8746, 0.9271], ["O", 0.677, 0.0185, 0.8053], ["B", 0.5289, 0.3737, 0.079], ["O", 0.6852, 0.7699, 0.2126], ["B", 0.419, 0.5727, 0.1838], ["B", 0.2921, 0.3544, 0.3966], ["O", 0.7098, 0.3186, 0.9292], ["B", 0.6112, 0.9844, 0.5979], ["O", 0.2021, 0.6866, 0.5586], ["O", 0.9393, 0.6581, 0.9868], ["B", 0.3925, 0.3944, 0.2292], ["B", 0.8513, 0.6755, 0.6653], ["B", 0.5541, 0.6409, 0.547], ["O", 0.121, 0.7848, 0.9935], ["O", 0.4156, 0.584, 0.8009], ["Ti", 0.3369, 0.7483, 0.5671], ["O", 0.095, 0.6287, 0.4123], ["B", 0.1083, 0.1643, 0.3045], ["O", 0.8416, 0.2263, 0.5598], ["O", 0.6753, 0.0487, 0.2019], ["O", 0.0839, 0.4723, 0.582], ["B", 0.5708, 0.0217, 0.2307], ["O", 0.107, 0.4935, 0.7671], ["B", 0.2684, 0.1746, 0.433], ["Ti", 0.3761, 0.7605, 0.0534], ["B", 0.8417, 0.4439, 0.6284], ["B", 0.1304, 0.7048, 0.4748], ["B", 0.5987, 0.3262, 0.9038], ["O", 0.4719, 0.4776, 0.6594], ["B", 0.7451, 0.0091, 0.1261], ["O", 0.782, 0.6337, 0.7359], ["O", 0.545, 0.0426, 0.6635], ["O", 0.4573, 0.3465, 0.1558], ["O", 0.3552, 0.1172, 0.4708], ["O", 0.856, 0.3971, 0.533], ["O", 0.9667, 0.1304, 0.8421], ["O", 0.0932, 0.8008, 0.4577], ["B", 0.6217, 0.5217, 0.1593], ["B", 0.9655, 0.1794, 0.9386], ["O", 0.6495, 0.693, 0.5439], ["O", 0.5212, 0.3296, 0.9821], ["O", 0.1866, 0.1286, 0.376], ["O", 0.7081, 0.9368, 0.0597], ["B", 0.5395, 0.2475, 0.7474], ["O", 0.7999, 0.2212, 0.791], ["O", 0.7366, 0.4773, 0.6577], ["O", 0.8511, 0.043, 0.1184], ["O", 0.7046, 0.934, 0.6393], ["O", 0.5181, 0.7746, 0.0269], ["O", 0.6044, 0.5723, 0.7597], ["O", 0.0718, 0.9416, 0.0708], ["O", 0.9626, 0.9204, 0.582], ["O", 0.5861, 0.9861, 0.4926], ["B", 0.0178, 0.3241, 0.3534], ["O", 0.3567, 0.8522, 0.1619], ["Ti", 0.9602, 0.8655, 0.7108], ["O", 0.5333, 0.5777, 0.1978], ["B", 0.5163, 0.4658, 0.5602], ["B", 0.3792, 0.9327, 0.8893], ["O", 0.9289, 0.4615, 0.6972], ["O", 0.8376, 0.9132, 0.7801], ["B", 0.8774, 0.3023, 0.4987], ["O", 0.5537, 0.5463, 0.5058], ["O", 0.0981, 0.8641, 0.782], ["O", 0.0902, 0.6632, 0.1602], ["O", 0.4525, 0.9848, 0.8552], ["O", 0.8887, 0.0982, 0.6761], ["Ti", 0.0854, 0.6445, 0.0171], ["B", 0.0404, 0.8541, 0.0326], ["B", 0.7384, 0.9544, 0.7428], ["O", 0.5247, 0.3762, 0.5095], ["B", 0.0407, 0.4761, 0.6807], ["O", 0.4659, 0.6798, 0.602], ["B", 0.1204, 0.5553, 0.8501], ["B", 0.5832, 0.0691, 0.7631], ["B", 0.8838, 0.1519, 0.7688], ["O", 0.2605, 0.2752, 0.4556], ["O", 0.7271, 0.5503, 0.1821], ["O", 0.9125, 0.6788, 0.2349], ["Ti", 0.12, 0.4976, 0.4463], ["B", 0.3572, 0.6679, 0.8238], ["O", 0.5632, 0.2081, 0.4723], ["O", 0.933, 0.7356, 0.6999], ["B", 0.5315, 0.2798, 0.5444], ["O", 0.7506, 0.6383, 0.3935], ["Ti", 0.9999, 0.0562, 0.1178], ["O", 0.8905, 0.2566, 0.9558], ["O", 0.0858, 0.2649, 0.2926], ["O", 0.9296, 0.8301, 0.0314], ["B", 0.425, 0.8952, 0.2336], ["Ti", 0.6563, 0.8147, 0.0805], ["O", 0.0576, 0.0971, 0.2418], ["O", 0.6087, 0.4421, 0.0943], ["O", 0.3637, 0.6496, 0.1344], ["B", 0.7988, 0.2673, 0.8899], ["O", 0.0348, 0.4236, 0.3605], ["O", 0.3527, 0.8791, 0.5256], ["O", 0.7633, 0.7399, 0.011]]}, "run_times": ["r²SCAN and HSE06 on the channel's crystal in our DFT code (8 atoms): 8 s on 16 vCPUs (Intel Xeon).", "melt, quench and vibrations of the glass with PET-MAD, 6 runs (130 atoms): 1,421 to 1,975 s each on 4 vCPUs (Intel Xeon).", "r²SCAN relaxation of the glass in our DFT code, 6 runs (130 atoms): 247 to 1,695 s each on 16 vCPUs (AMD EPYC, Intel Xeon).", "levels of the glass in our DFT code, once with HSE06 and twice with dielectric-dependent PBE0, 6 runs (130 atoms): 277 to 676 s each on 16 vCPUs (AMD EPYC).", "melt and quench of the insulator on the channel with PET-MAD, 10 runs (297 atoms): 722 to 1,827 s each on 16 vCPUs (AMD EPYC, Intel Xeon).", "r²SCAN relaxation of the stack in our DFT code, 10 runs (393 atoms): 188 to 822 s each on 16 vCPUs (AMD EPYC, Intel Xeon)."]}